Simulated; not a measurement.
{"molecule": "MoCp2Br", "what": "How bromobis(cyclopentadienyl)molybdenum ionises, takes up an electron and breaks into ions, in the gas", "formula": "C10H10BrMo", "ligands": {"Cp": "cyclopentadienyl"}, "about": "Each species is calculated as one molecule in vacuum, in its lowest form found. Molecules are chosen to fill series, and some have never been made.", "series": ["The ions of MCp2Br, in the gas", "The ions of MoCp2X, in the gas", "The ions of MoCpₙBr, in the gas", "The ions of MoCp₃₋ₙBrₙ, in the gas", "The ions of MoCp2Brₙ, in the gas", "Ions by the loss of Cp from MCp2Br, in the gas", "Ions by the loss of Cp from MoCp2X, in the gas", "Ions by the loss of Cp from MoCp2Brₙ, in the gas", "Ions by the loss of Br from MCp2Br, in the gas", "Ions by the loss of X from MoCp2X, in the gas", "Ions by the loss of Br from MoCpₙBr, in the gas", "Ions by the loss of Br from MoCp₃₋ₙBrₙ, in the gas"], "method": {"program": "PySCF 2.15.1, with density fitting. Our own code converges most of its orbitals, by direct minimisation, moves the atoms, and does some of its sums in a faster order.", "structures": "Relaxed in ωB97X-D3(BJ) and def2-TZVP (def2-SVP on C and H past 12 atoms), with core potentials beyond Kr, and with diffuse s and p functions for an anion. Differences of its forces gave the harmonic vibrations. Hirshfeld's charges and spins rest on spherical, spin-restricted Hartree–Fock atoms in their ground configurations, with fractional fillings.", "search": "A neutral's shapes, conformers and spins were searched with the learned potential OrbMol-v2, and then with DFT. Each ion was relaxed in its likely spins, first in def2-SVP, from the neutral's structure, from forms that the potential proposed and, with up to 8 atoms, from stretched and bent ones. It's the lowest form that any start reached, even if its bonds changed. Other isomers weren't searched for, and may lie lower.", "energies": "Differences of single points on those structures, with all electrons and scalar relativity (X2C), in x2c-TZVPPall with diffuse s, p and d functions (on H, x2c-TZVPall with a diffuse s). Each electronic state is the lowest found in ωB97X-D3(BJ), and the other methods start from it. Open shells are unrestricted, and so is a singlet where that was found to lower it. The main method is ωB97M-V, whose VV10 term is added after convergence, and B2GP-PLYP is a double hybrid. Each species has the spin that is lowest in ωB97M-V, unless all three other functionals put another lower. PBE0, and r²SCAN more so, tend to spread a hole or an extra electron too widely, which makes such ions too stable. An anion counts only if it holds its electron, in ωB97M-V and at its own structure, since the energy of one that doesn't depends on the basis.", "shared_terms": "Every method's value includes the same spin–orbit shift, from two-component X2C with Boettger's screening, in a split-valence basis, with 30% exact and 70% non-collinear Slater exchange, whose spin part is scaled where a transition metal's spin would otherwise change. In tests that scaling itself lowered a state by up to 0.14 eV (2% of an ionisation energy), and which states had it isn't recorded. The shift can also miss much of a degenerate level's lowering, which matters most in small radicals of heavy metals. Adiabatic values and thresholds are for 0 K, with the same unscaled zero-point energies. Vertical ones have none. An affinity is positive where the anion lies below the neutral.", "neutrals_whose_search_was_refined_in_PBE0-D3(BJ)_in_dft": ["Cp", "MoCp2"]}, "checks_against_measurements": ["On 24 measured vertical ionisation energies of transition metals' compounds (d⁰ and d¹⁰ halides and oxides, metallocenes and two carbonyls), ωB97M-V is off by a mean of 0.22 eV (2.3%), which passes the limit of 5% that was set beforehand, as do its trends. It had no case like this one, so this counts as unchecked.", "On 23 measured adiabatic ionisation energies of transition metals' compounds (small oxides, carbonyls, Cp compounds and three monofluorides), ωB97M-V is off by a mean of 0.22 eV (2.9%), which passes the limit of 5% that was set beforehand, as do its trends. It had no case like this one, so this counts as unchecked.", "On 36 measured adiabatic electron affinities of transition metals' compounds (mostly oxides and carbonyls, with only two halides), ωB97M-V is off by a mean of 0.20 eV (9.8%), which passes the limit of 12% that was set beforehand, as do its trends. It had no case like this one, so this counts as unchecked.", "On 14 measured vertical detachment energies (two thirds of them of metal halides' closed-shell anions), ωB97M-V is off by a mean of 0.13 eV (2.7%), but that is too few to judge. It gave no value for 1 more. Its mean signed error is -2.0%, and its largest is 0.22 eV. Its differences between related molecules are 17% off, and 5 of the 5 that are clearly not zero have the right sign. The other methods' mean errors are PBE0-D3(BJ) 11.1% on 14, r²SCAN-D4 15.0% on 14, B2GP-PLYP-D3(BJ) 5.4% on 14, CCSD(T) 1.2% on 14.", "On 16 measured thresholds of dissociative ionisation (of halomethanes, three hydrides and three carbonyls), ωB97M-V is off by a mean of 0.25 eV (2.1%), which passes the limit of 3% that was set beforehand, as do its trends. It had no case like this one, so this counts as unchecked.", "Vertical affinities and the other thresholds have no check of their own."], "check_of_the_search": "120 of these molecules, of up to 25 atoms, were drawn at random and calculated again from other starts, with twice the search. Of 63 main-group ones, 59 kept their ionisation energies and adiabatic affinity within 0.05 eV (about 0.5% of an ionisation energy), and in 1 a value changed by over 0.2 eV or only one search found the ion. Of 57 with a transition metal, 54 kept their ionisation energies and adiabatic affinity within 0.05 eV (about 0.5% of an ionisation energy), and in none a value changed by over 0.2 eV or only one search found the ion.", "check_in_a_second_code": "Psi4 1.11 repeated ωB97M-V's single points for 56 small molecules drawn at random, from its own first guess and with no search for the electronic state. Of 99 adiabatic ionisation energies and affinities, 88 agree within 0.02 eV (about 0.2% of an ionisation energy, or 1% of an affinity), and 9 differ by over 0.1 eV. In 8 of those Psi4's total energies are the higher, as they would be if it stopped in a higher state. The median difference is 0.3 meV. ", "doubts": ["Some of these results are doubtful; see the notes after them."], "ionisation": {"vertical_ionisation_energy": {"eV": {"ωB97M-V": 6.41, "PBE0-D3(BJ)": 6.3, "r²SCAN-D4": 6.23, "B2GP-PLYP-D3(BJ)": 6.32}, "agreement": "They agree on its sign, and span 0.18 eV (3% of ωB97M-V's).", "of_which_eV": {"spin–orbit": -0.02}}, "adiabatic_ionisation_energy": {"eV": {"ωB97M-V": 6.32, "PBE0-D3(BJ)": 6.27, "r²SCAN-D4": 6.24, "B2GP-PLYP-D3(BJ)": 6.08}, "agreement": "They agree on its sign, and span 0.24 eV (4% of ωB97M-V's).", "of_which_eV": {"zero-point": 0.04, "spin–orbit": -0.01}}, "the_ion's_relaxation_from_the_neutral's_structure_in_ωB97M-V_eV": -0.13, "the_orbital_that_is_emptied_in_ωB97M-V": {"percent_on": {"Mo 4d": 70, "C 2p": 17, "Br 4p": 11}, "rms_radius_Å": 1.7, "note": "One of the two states is a broken-symmetry singlet, which can make this orbital too local.", "without_that_electron_it_is_a": "singlet"}}, "attachment": {"vertical_electron_affinity": {"eV": {"ωB97M-V": 0.79, "PBE0-D3(BJ)": 0.76, "r²SCAN-D4": 0.74, "B2GP-PLYP-D3(BJ)": 0.91}, "agreement": "They agree on its sign, and span 0.17 eV (22% of ωB97M-V's).", "of_which_eV": {"spin–orbit": 0.0}}, "adiabatic_electron_affinity": {"eV": {"ωB97M-V": 1.12, "PBE0-D3(BJ)": 1.11, "r²SCAN-D4": 1.12, "B2GP-PLYP-D3(BJ)": 1.27}, "agreement": "They agree on its sign, and span 0.16 eV (14% of ωB97M-V's).", "of_which_eV": {"zero-point": 0.08, "spin–orbit": 0.0}}, "anion's_vertical_detachment_energy": {"eV": {"ωB97M-V": 1.41, "PBE0-D3(BJ)": 1.35, "r²SCAN-D4": 1.36, "B2GP-PLYP-D3(BJ)": 1.54}, "agreement": "They agree on its sign, and span 0.19 eV (13% of ωB97M-V's).", "of_which_eV": {"spin–orbit": -0.01}}, "the_ion's_relaxation_from_the_neutral's_structure_in_ωB97M-V_eV": -0.25, "the_extra_electron's_orbital_in_the_relaxed_anion_in_ωB97M-V": {"percent_on": {"Mo 4d": 80, "C 2p": 14}, "rms_radius_Å": 1.6, "without_that_electron_it_is_a": "doublet"}}, "breaking": {"a_threshold_is": "The least energy that an electron has to bring, for two parts at rest in their lowest forms. An ion can appear later than that, since no barrier or rate of breaking is calculated, and attachment happens only at the molecule's resonances, which aren't calculated either. A negative threshold means that the step gives out energy. To break a bond into neutrals or an ion pair, an electron usually has to excite the molecule first, which can take several eV more than the energy given. Only the breaks that are listed were calculated, and another, such as one within a ligand or the loss of H2 or HX, may need less.", "breaks": [{"parts": [{"species": "MoCpBr", "name": "bromo(cyclopentadienyl)molybdenum", "spins": {"MoCpBr": "triplet", "MoCpBr⁺": "quartet", "MoCpBr⁻": "doublet"}, "in_ωB97M-V_eV": {"adiabatic ionisation energy": 6.6, "adiabatic electron affinity": 1.0}}, {"species": "Cp", "name": "cyclopentadienyl radical", "spins": {"Cp": "doublet", "Cp⁺": "triplet", "Cp⁻": "singlet"}, "in_ωB97M-V_eV": {"adiabatic ionisation energy": 8.32, "adiabatic electron affinity": 1.78}}], "thresholds": [{"bond dissociation energy at 0 K": "MoCp2Br → MoCpBr + Cp", "eV": {"ωB97M-V": 3.69, "PBE0-D3(BJ)": 3.57, "r²SCAN-D4": 3.49, "B2GP-PLYP-D3(BJ)": 3.93}, "agreement": "They agree on its sign, and span 0.44 eV (12% of ωB97M-V's).", "of_which_eV": {"zero-point": -0.26, "spin–orbit": 0.0}}, {"dissociative ionisation": "e⁻ + MoCp2Br → MoCpBr⁺ + Cp + 2 e⁻", "eV": {"ωB97M-V": 10.3, "PBE0-D3(BJ)": 10.03, "r²SCAN-D4": 9.91, "B2GP-PLYP-D3(BJ)": 10.47}, "agreement": "They agree on its sign, and span 0.56 eV (5% of ωB97M-V's).", "of_which_eV": {"zero-point": -0.2, "spin–orbit": 0.0}, "dissociation_energy_of_MoCp2Br⁺_into_these_in_ωB97M-V_eV": 3.98}, {"dissociative ionisation": "e⁻ + MoCp2Br → MoCpBr + Cp⁺ + 2 e⁻", "eV": {"ωB97M-V": 12.01, "PBE0-D3(BJ)": 11.82, "r²SCAN-D4": 11.68, "B2GP-PLYP-D3(BJ)": 12.12}, "agreement": "They agree on its sign, and span 0.44 eV (4% of ωB97M-V's).", "of_which_eV": {"zero-point": -0.18, "spin–orbit": 0.0}, "dissociation_energy_of_MoCp2Br⁺_into_these_in_ωB97M-V_eV": 5.69}, {"dissociative attachment": "e⁻ + MoCp2Br → MoCpBr⁻ + Cp", "eV": {"ωB97M-V": 2.69, "PBE0-D3(BJ)": 2.76, "r²SCAN-D4": 2.67, "B2GP-PLYP-D3(BJ)": 2.88}, "agreement": "They agree on its sign, and span 0.21 eV (8% of ωB97M-V's).", "of_which_eV": {"zero-point": -0.3, "spin–orbit": -0.01}, "dissociation_energy_of_MoCp2Br⁻_into_these_in_ωB97M-V_eV": 3.8}, {"dissociative attachment": "e⁻ + MoCp2Br → MoCpBr + Cp⁻", "eV": {"ωB97M-V": 1.91, "PBE0-D3(BJ)": 1.84, "r²SCAN-D4": 1.8, "B2GP-PLYP-D3(BJ)": 2.1}, "agreement": "They agree on its sign, and span 0.30 eV (16% of ωB97M-V's).", "of_which_eV": {"zero-point": -0.25, "spin–orbit": 0.0}, "dissociation_energy_of_MoCp2Br⁻_into_these_in_ωB97M-V_eV": 3.03}, {"ion pair": "e⁻ + MoCp2Br → MoCpBr⁺ + Cp⁻ + e⁻", "eV": {"ωB97M-V": 8.51, "PBE0-D3(BJ)": 8.3, "r²SCAN-D4": 8.22, "B2GP-PLYP-D3(BJ)": 8.63}, "agreement": "They agree on its sign, and span 0.41 eV (5% of ωB97M-V's).", "of_which_eV": {"zero-point": -0.2, "spin–orbit": 0.0}}]}, {"parts": [{"species": "MoCp2", "name": "bis(cyclopentadienyl)molybdenum", "spins": {"MoCp2": "triplet", "MoCp2⁺": "quartet", "MoCp2⁻": "doublet"}, "in_ωB97M-V_eV": {"adiabatic ionisation energy": 5.86, "adiabatic electron affinity": 0.45}}, {"species": "Br", "name": "bromine atom", "spins": {"Br": "doublet", "Br⁺": "triplet", "Br⁻": "singlet"}, "in_ωB97M-V_eV": {"adiabatic ionisation energy": 11.71, "adiabatic electron affinity": 3.23}}], "thresholds": [{"bond dissociation energy at 0 K": "MoCp2Br → MoCp2 + Br", "eV": {"ωB97M-V": 2.87, "PBE0-D3(BJ)": 2.94, "r²SCAN-D4": 3.03, "B2GP-PLYP-D3(BJ)": 3.15}, "agreement": "They agree on its sign, and span 0.28 eV (10% of ωB97M-V's).", "of_which_eV": {"zero-point": -0.11, "spin–orbit": -0.15}}, {"dissociative ionisation": "e⁻ + MoCp2Br → MoCp2⁺ + Br + 2 e⁻", "eV": {"ωB97M-V": 8.74, "PBE0-D3(BJ)": 8.75, "r²SCAN-D4": 8.87, "B2GP-PLYP-D3(BJ)": 9.05}, "agreement": "They agree on its sign, and span 0.31 eV (4% of ωB97M-V's).", "of_which_eV": {"zero-point": -0.04, "spin–orbit": -0.14}, "dissociation_energy_of_MoCp2Br⁺_into_these_in_ωB97M-V_eV": 2.42}, {"dissociative ionisation": "e⁻ + MoCp2Br → MoCp2 + Br⁺ + 2 e⁻", "eV": {"ωB97M-V": 14.58, "PBE0-D3(BJ)": 14.69, "r²SCAN-D4": 14.84, "B2GP-PLYP-D3(BJ)": 14.82}, "agreement": "They agree on its sign, and span 0.26 eV (2% of ωB97M-V's).", "of_which_eV": {"zero-point": -0.11, "spin–orbit": -0.2}, "dissociation_energy_of_MoCp2Br⁺_into_these_in_ωB97M-V_eV": 8.26}, {"dissociative attachment": "e⁻ + MoCp2Br → MoCp2⁻ + Br", "eV": {"ωB97M-V": 2.42, "PBE0-D3(BJ)": 2.45, "r²SCAN-D4": 2.52, "B2GP-PLYP-D3(BJ)": 2.39}, "agreement": "They agree on its sign, and span 0.13 eV (5% of ωB97M-V's).", "of_which_eV": {"zero-point": -0.21, "spin–orbit": -0.15}, "dissociation_energy_of_MoCp2Br⁻_into_these_in_ωB97M-V_eV": 3.54}, {"dissociative attachment": "e⁻ + MoCp2Br → MoCp2 + Br⁻", "eV": {"ωB97M-V": -0.36, "PBE0-D3(BJ)": -0.32, "r²SCAN-D4": -0.3, "B2GP-PLYP-D3(BJ)": -0.08}, "agreement": "They agree on its sign, and span 0.28 eV (78% of ωB97M-V's).", "of_which_eV": {"zero-point": -0.11, "spin–orbit": 0.01}, "dissociation_energy_of_MoCp2Br⁻_into_these_in_ωB97M-V_eV": 0.76}, {"ion pair": "e⁻ + MoCp2Br → MoCp2⁺ + Br⁻ + e⁻", "eV": {"ωB97M-V": 5.51, "PBE0-D3(BJ)": 5.49, "r²SCAN-D4": 5.54, "B2GP-PLYP-D3(BJ)": 5.82}, "agreement": "They agree on its sign, and span 0.33 eV (6% of ωB97M-V's).", "of_which_eV": {"zero-point": -0.04, "spin–orbit": 0.01}}]}], "notes": ["In ωB97M-V the lowest dissociative ionisation here is e⁻ + MoCp2Br → MoCp2⁺ + Br + 2 e⁻, at 8.74 eV. It's the lowest in the other methods too.", "In ωB97M-V the lowest dissociative attachment here is e⁻ + MoCp2Br → MoCp2 + Br⁻, at -0.36 eV. It's the lowest in the other methods too."]}, "structures": [{"species": "MoCp2Br", "spin": "doublet", "⟨S²⟩_in_ωB97M-V": 0.76, "spins_relaxed": ["doublet", "quartet"], "starts_relaxed": {"by the learned potential": 38, "by DFT": 3}, "in_ωB97X-D3(BJ)": {"parts": [{"part": "Mo", "count": 1, "Hirshfeld_charge_e": 0.39, "Hirshfeld_spin": 0.76}, {"part": "Cp", "count": 2, "distances_Å": {"Mo–C": [2.245, 2.29, 2.29, 2.315, 2.315]}, "Hirshfeld_charge_e": -0.03, "Hirshfeld_spin": 0.07}, {"part": "Br", "count": 1, "distances_Å": {"Mo–Br": 2.549}, "Hirshfeld_charge_e": -0.32, "Hirshfeld_spin": 0.09}], "angles_degrees": {"Br–Mo–Cp": [108], "Cp–Mo–Cp": [144]}, "zero_point_energy_eV": 4.696, "atoms_Å": "Mo 0.000 0.000 0.000; C 1.315 1.882 0.300; C 0.625 2.019 -0.946; C 1.024 0.970 -1.804; C 1.966 0.174 -1.069; C 2.152 0.747 0.235; H 1.164 2.514 1.174; H -0.133 2.769 -1.165; H 0.708 0.820 -2.835; H 2.506 -0.684 -1.462; H 2.834 0.398 1.008; C 0.275 -2.060 0.961; C 0.403 -2.158 -0.465; C -0.855 -1.831 -1.075; C -1.746 -1.521 -0.024; C -1.055 -1.662 1.222; H 1.040 -2.287 1.701; H 1.290 -2.495 -0.995; H -1.091 -1.858 -2.137; H -2.770 -1.171 -0.137; H -1.474 -1.436 2.201; Br -1.745 1.465 1.142"}}, {"species": "MoCp2Br⁺", "spin": "singlet", "spins_relaxed": ["singlet", "triplet"], "electronic_energies_of_other_low_spins_over_this_one_eV": {"triplet": {"ωB97M-V": 0.04, "PBE0-D3(BJ)": -0.04, "r²SCAN-D4": -0.02, "B2GP-PLYP-D3(BJ)": 0.22}}, "starts_relaxed": {"by the learned potential": 52, "by DFT": 6}, "in_ωB97X-D3(BJ)": {"parts": [{"part": "Mo", "count": 1, "Hirshfeld_charge_e": 0.53}, {"part": "Cp", "count": 2, "distances_Å": {"Mo–C": [2.26, 2.277, 2.279, 2.333, 2.335]}, "Hirshfeld_charge_e": 0.29}, {"part": "Br", "count": 1, "distances_Å": {"Mo–Br": 2.417}, "Hirshfeld_charge_e": -0.1}], "angles_degrees": {"Br–Mo–Cp": [110], "Cp–Mo–Cp": [140]}, "zero_point_energy_eV": 4.733, "atoms_Å": "Mo 0.000 0.000 0.000; C 1.244 1.710 -0.850; C 2.144 0.919 -0.088; C 1.725 0.928 1.267; C 0.555 1.726 1.378; C 0.284 2.241 0.070; H 1.323 1.935 -1.912; H 2.978 0.342 -0.488; H 2.185 0.360 2.076; H 0.022 1.967 2.297; H -0.482 2.973 -0.171; C -1.511 0.004 -1.703; C -1.506 -1.322 -1.194; C -1.937 -1.294 0.158; C -2.219 0.050 0.519; C -1.992 0.846 -0.649; H -1.278 0.305 -2.723; H -1.163 -2.207 -1.730; H -1.977 -2.153 0.827; H -2.612 0.392 1.475; H -2.218 1.904 -0.744; Br 1.158 -2.087 0.385"}}, {"species": "MoCp2Br⁻", "spin": "singlet", "spins_relaxed": ["singlet", "triplet"], "electronic_energies_of_other_low_spins_over_this_one_eV": {"triplet": {"ωB97M-V": 0.29, "PBE0-D3(BJ)": 0.34, "r²SCAN-D4": 0.35, "B2GP-PLYP-D3(BJ)": 0.72}}, "starts_relaxed": {"by the learned potential": 56, "by DFT": 6}, "in_ωB97X-D3(BJ)": {"parts": [{"part": "Mo", "count": 1, "Hirshfeld_charge_e": 0.34}, {"part": "Cp", "count": 2, "distances_Å": {"Mo–C": [2.21, 2.21, 2.299, 2.3, 2.304]}, "Hirshfeld_charge_e": -0.46}, {"part": "Br", "count": 1, "distances_Å": {"Mo–Br": 2.686}, "Hirshfeld_charge_e": -0.42}], "angles_degrees": {"Br–Mo–Cp": [107], "Cp–Mo–Cp": [146]}, "zero_point_energy_eV": 4.618, "atoms_Å": "Mo 0.000 0.000 0.000; C 1.034 2.059 0.000; C 0.243 1.958 -1.181; C 0.757 0.828 -1.904; C 1.861 0.274 -1.161; C 2.044 1.054 0.031; H 0.843 2.762 0.808; H -0.554 2.630 -1.493; H 0.408 0.492 -2.880; H 2.491 -0.557 -1.475; H 2.819 0.930 0.785; C -0.099 -2.139 0.841; C 0.250 -2.126 -0.552; C -0.855 -1.573 -1.295; C -1.902 -1.238 -0.370; C -1.405 -1.575 0.923; H 0.494 -2.534 1.663; H 1.169 -2.528 -0.977; H -0.918 -1.485 -2.379; H -2.889 -0.846 -0.608; H -1.923 -1.359 1.855; Br -0.917 1.179 2.232"}}], "notes_on_the_results": {"doubts": ["The methods disagree on the spin of MoCp2Br⁺: the triplet is lower in PBE0-D3(BJ) and r²SCAN-D4, by up to 0.04 eV. The relaxed MoCp2Br⁺ is taken as the singlet in every method.", "In ωB97M-V, MoCp2Br⁺ at the neutral's structure is a mixture of spins (⟨S²⟩ is 0.32, against 0.00 for a pure singlet), and no energy is corrected for that."]}, "run_times": ["search over shapes, conformers and spins, with the learned potential OrbMol-v2, 2 runs (12 to 22 atoms): 73 to 126 s each on 4 vCPUs (AMD EPYC).", "ωB97X-D3(BJ) relaxations of a neutral species, with its vibrations, and its single points in four functionals and with spin–orbit coupling, and its ions at that structure, its Hartree–Fock orbitals and its dipole in small fields, in PySCF, 2 runs (21 to 22 atoms): 2,589 to 3,583 s each on 16 vCPUs (AMD EPYC).", "search over the ions' shapes, conformers and spins, with the learned potential OrbMol-v2, 4 runs (10 to 22 atoms): 28 to 382 s each on 4 vCPUs (AMD EPYC, Intel Xeon).", "ωB97X-D3(BJ) relaxations of a cation, with its vibrations, and its single points in four functionals and with spin–orbit coupling, in PySCF, 2 runs (21 to 22 atoms): 1,775 to 3,987 s each on 16 vCPUs (AMD EPYC).", "ωB97X-D3(BJ) relaxations of an anion, with its vibrations, and its single points in four functionals and with spin–orbit coupling, in PySCF, 2 runs (21 to 22 atoms): 2,529 to 5,033 s each on 16 vCPUs (AMD EPYC).", "ωB97X-D3(BJ) relaxations of a neutral species, with its vibrations, and its single points in four functionals and with spin–orbit coupling, and its ions at that structure, its Hartree–Fock orbitals and its dipole in small fields, in PySCF (12 atoms): 2,946 s on 8 vCPUs (AMD EPYC).", "ωB97X-D3(BJ) relaxations of a cation, with its vibrations, and its single points in four functionals and with spin–orbit coupling, in PySCF (12 atoms): 2,322 s on 8 vCPUs (AMD EPYC).", "ωB97X-D3(BJ) relaxations of an anion, with its vibrations, and its single points in four functionals and with spin–orbit coupling, in PySCF (12 atoms): 3,460 s on 8 vCPUs (AMD EPYC).", "ωB97X-D3(BJ) relaxations of a neutral species, with its vibrations, and its single points in four functionals and with spin–orbit coupling, and its ions at that structure, its Hartree–Fock orbitals and its dipole in small fields, in PySCF, 2 runs (1 to 10 atoms): 18 to 519 s each on 4 vCPUs (AMD EPYC).", "ωB97X-D3(BJ) relaxations of a cation, with its vibrations, and its single points in four functionals and with spin–orbit coupling, in PySCF, 2 runs (1 to 10 atoms): 17 to 537 s each on 4 vCPUs (AMD EPYC).", "ωB97X-D3(BJ) relaxations of an anion, with its vibrations, and its single points in four functionals and with spin–orbit coupling, in PySCF, 2 runs (1 to 10 atoms): 22 to 441 s each on 4 vCPUs (AMD EPYC).", "a repeat of two charges' ωB97M-V single points, for the orbital between them, in PySCF (22 atoms): 328 s on 16 vCPUs (AMD EPYC)."]}